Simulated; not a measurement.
{"formula": "Mg2AlTaN4", "space_group": "Pmn2_1", "property": "dielectric response", "method": {"name": "r²SCAN perturbation theory, at 0 K", "program": "dft", "known_error": "In our tests against measurements, in r²SCAN, electronic permittivities under 5, in transition metals' compounds, were typically 10% off (4 crystals), and static ones under 20 were 4% off (85, mostly measured at room temperature)."}, "notes": ["The indices and the reflectance, at normal incidence, hold well below the gap and above the vibrations, and the polarisability is by Clausius and Mossotti's relation. A single permittivity is a mean over directions, and the single index and the reflectance follow from the mean electronic permittivity. The principal indices are listed lowest first, and the birefringence is their spread.", "Tensors have x along a and y in the plane of a and b, and a Born tensor is that of the atom at its site's listed position, with a row for each direction of the field. An element's sites are numbered in the structure's order.", "The listed frequencies are harmonic, at Γ and transverse, with each degenerate set given once. Stability away from Γ wasn't calculated.", "The static permittivity is for a cell that keeps its shape, so it leaves out any part from a piezoelectric strain.", "The values leave out spin–orbit coupling.", "The remaining notes are on the crystal's structure and ground state.", "The gap in r²SCAN is typically 20 to 30% too narrow, by our tests."], "caution": "Some of these results are doubtful; see the notes after them.", "structure": {"cell": {"a": 6.572, "b": 5.822, "c": 5.156}, "sites": [["Mg", "4b", 0.2498, 0.1669, 0], ["Al", "2a", 0, 0.3327, 0.4915], ["Ta", "2a", 0, 0.6586, 0.9934], ["N", "2a", 0, 0.3492, 0.1252], ["N", "2a", 0, 0.6388, 0.6194], ["N", "4b", 0.2466, 0.1827, 0.589]], "relaxed_in": "r²SCAN", "starting_structure": "a calculated one from the Alexandria database"}, "values": {"static_permittivity": 9.12, "electronic_permittivity": 4.75, "ionic_permittivity": 4.38, "refractive_index": 2.18, "principal_refractive_indices": [2.103, 2.192, 2.239], "birefringence": 0.135, "reflectance_below_the_gap": 0.138, "electronic_polarisability_Å3_per_formula_unit": 13.1, "static_permittivity_tensor": [[9.03, 0, 0], [0, 7.67, 0], [0, 0, 10.7]], "electronic_permittivity_tensor": [[4.8, 0, 0], [0, 4.42, 0], [0, 0, 5.01]], "born_charges_e": [{"site": "Mg", "mean": 2.01, "tensor": [[1.7, 0.13, -0.14], [-0.19, 2.25, 0.01], [0.22, 0.19, 2.08]]}, {"site": "Al", "mean": 2.79, "tensor": [[3.45, 0, 0], [0, 2.01, -0.19], [0, 0.63, 2.91]]}, {"site": "Ta", "mean": 3.47, "tensor": [[3.68, 0, 0], [0, 2.84, -0.03], [0, -0.32, 3.89]]}, {"site": "N1", "mean": -2.47, "tensor": [[-1.8, 0, 0], [0, -3.01, 0.6], [0, 0.69, -2.59]]}, {"site": "N2", "mean": -2.56, "tensor": [[-1.72, 0, 0], [0, -1.75, -0.19], [0, -0.32, -4.2]]}, {"site": "N3", "mean": -2.62, "tensor": [[-3.5, -0.73, 0.38], [-0.38, -2.29, 0.31], [0.28, 0.14, -2.08]]}], "infrared_active_frequencies_cm-1": [137, 148, 240, 246, 266, 267, 275, 288, 311, 342, 359, 387, 388, 390, 406, 416, 459, 469, 500, 515, 563, 570, 571, 574, 600, 613, 622, 631, 647, 691, 709, 709, 772, 836, 848], "permittivity_that_each_adds": [0.0, 0.0, 0.04, 0.01, 0.09, 0.01, 0.0, 0.05, 0.0, 0.12, 0.01, 0.04, 0.02, 0.03, 0.21, 0.11, 0.0, 0.66, 0.1, 0.33, 0.04, 0.0, 0.01, 0.28, 0.54, 0.0, 0.06, 0.03, 0.94, 0.01, 0.4, 0.04, 0.15, 0.0, 0.02], "other_optical_frequencies_cm-1": [123, 212, 245, 310, 339, 458, 504, 573, 601, 663], "highest_polar_longitudinal_frequency_cm-1": 875}, "ground_state": {"method": "r²SCAN", "program": "dft", "energy_above_hull_meV_per_atom": 54, "magnetic_order": "none"}, "notes_on_the_results": {"notes": ["The k-mesh may be coarse for the vibrations. It wasn't refined further, since a small error in their forces would change the static permittivity by under 4%.", "Of the 4.38 that the ions add to the mean permittivity, 0.94 comes from the vibration at 647 cm⁻¹ (kinetic energy 87% N), 0.66 from that at 469 cm⁻¹ (71% N, 14% Al and 14% Mg) and 0.54 from that at 600 cm⁻¹ (76% N and 19% Al). The lowest vibration that adds 0.1 or more is at 342 cm⁻¹ (51% Mg, 32% Al and 13% N), and adds 0.12. The polar vibrations' mean frequency, weighted by what each adds and taken over inverse squares, is 510 cm⁻¹. That leaves out those under 266 cm⁻¹, which together add only 0.05.", "The lowest optical vibration's kinetic energy is 80% Ta and 11% N, and the highest one's 96% N."]}, "run_times": {"this_property": ["r²SCAN DFPT Γ-point phonons, permittivity and Born charges with their ground state (16 atoms, 48 k-points, further k-points of its own for the field's response): 31 s on 16 vCPUs (Intel Xeon)."]}}